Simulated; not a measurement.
{"formula": "HfRhPdGa", "space_group": "I-4m2", "property": "orbital make-up of the electronic states", "method": {"name": "r²SCAN, with Löwdin's projections of the states", "program": "our DFT code", "known_error": "In our tests on 61 crystals, our DFT code and VASP agreed within 0.05 eV on a centre and 1 point on a share nine times in ten, but another choice of orbitals often changes a share by 10 to 60% of itself, and typically moves a centre by 0.1 eV, or by 0.3 for an early metal's d and 0.7 for a metal's p."}, "notes": ["Our DFT code projects the states on free atoms' orbitals, made orthogonal by Löwdin's method, and our own script averages over energy, so counts and shares are approximate.", "A shell's centre is the mean energy of the middle 80% of its filled states, over all its element's atoms, and its marks are the means around their 10% and 90% points. Its count includes its share of the bonds, so a formally empty shell has one too.", "Energies are from the Fermi level, and states are counted down to −12 eV, or −17 for Hf 5d, Ga 4s and Ga 4p. A shell may have gaps between its marks, so its centre is a mean and needn't be a level. Weight in a distant band can pull a mark far out, and the centre too.", "Densities of states are of both spins, and are converged to about 5%, except beside narrow peaks and in dips. Those at the Fermi level are averaged over about 0.1 eV, so beside a steep edge they take in its tail.", "The rest of the states lies in shells that aren't named, such as most elements' outer s, or in no orbital, as between the atoms. Most metals' empty p shells aren't projected on, so their neighbours' counts and shares take in part of that weight.", "These states are calculated without spin–orbit coupling, which would split Hf 5d."], "values": {"filled_shells": {"Hf 5d": {"electrons_per_atom": 2.9, "centre_eV": -3.33, "lower_mark_eV": -6.5, "upper_mark_eV": -0.8}, "Rh 4d": {"electrons_per_atom": 8.3, "centre_eV": -3.06, "lower_mark_eV": -5.1, "upper_mark_eV": -1.7}, "Pd 4d": {"electrons_per_atom": 9.2, "centre_eV": -4.23, "lower_mark_eV": -5.5, "upper_mark_eV": -2.4}, "Ga 4s": {"electrons_per_atom": 1.1, "centre_eV": -7.45, "lower_mark_eV": -9.1, "upper_mark_eV": -2.3}, "Ga 4p": {"electrons_per_atom": 2.4, "centre_eV": -3.7, "lower_mark_eV": -6.1, "upper_mark_eV": -0.8}}, "states_at_the_fermi_level_per_eV_per_atom": 0.13, "mean_states_per_eV_per_atom_in_ranges_from_the_fermi_level": {"−1.5 to 0 eV": 0.34, "−0.3 to 0 eV": 0.2, "0 to 0.3 eV": 0.3, "0 to 1.5 eV": 0.48}, "shares_at_the_fermi_level_percent": {"Hf 5d": 33, "Ga 4p": 25, "Rh 4d": 20, "Pd 4d": 13, "Ga 4s": 1, "the rest": 9}, "states_at_the_fermi_level_per_eV_per_atom_of_its_element": {"Hf 5d": 0.18, "Rh 4d": 0.11, "Pd 4d": 0.07, "Ga 4s": 0.003, "Ga 4p": 0.14}}, "structure": {"cell": {"a": 4.081, "c": 7.502}, "sites": [["Hf", "2a", 0, 0, 0], ["Rh", "2c", 0, 0.5, 0.25], ["Pd", "2d", 0, 0.5, 0.75], ["Ga", "2b", 0, 0, 0.5]], "relaxed_in": "r²SCAN", "starting_structure": "a calculated one from the Alexandria database"}, "ground_state": {"method": "r²SCAN", "program": "our DFT code", "energy_above_hull_meV_per_atom": 38, "magnetic_order": "none"}, "notes_on_the_results": {"notes": ["Within 1.5 eV of the Fermi level the density of states, per eV and atom and averaged over about 0.1 eV, is highest (1.47) at +0.35 eV. It stays above half of that from +0.23 to +0.53 eV. Within 1.5 eV of the Fermi level it is lowest (0.11) at +0.05 eV."]}, "run_times": {"this_property": ["Our DFT code, r²SCAN single point with density of states (4 atoms, 10×10×10 k-mesh, 18×18×18 k-mesh for the density of states): 54 s on 4 vCPUs (AMD EPYC)."]}}